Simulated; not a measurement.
{"formula": "WRh2Pt", "space_group": "I4/mmm", "property": "Bader charges", "method": {"name": "r²SCAN, with Bader's analysis of the density", "program": "our DFT code", "known_error": "In our tests on over 100 crystals, our DFT code's and VASP's mean charges of an element differed by 0.01 e in the median, and by about 0.3 e at most, in perchlorates, where our DFT code's match a calculation with all the electrons."}, "notes": ["A Bader charge is not an oxidation state: in a salt it's usually smaller, and in an alloy it also counts how the atoms share the space.", "Our own script averages the atoms' charges, and gives any maximum of the density on a bond between two like atoms of a non-metal or metalloid to those atoms.", "Electrons between the atoms, as in an electride, count as an atom's unless the density has a maximum there.", "The values leave out spin–orbit coupling."], "values": {"mean_charges_e": {"W": 1.18, "Rh": -0.26, "Pt": -0.67}, "mean_basin_volumes_Å3": {"W": 13.1, "Rh": 14.2, "Pt": 16.4}}, "structure": {"cell": {"a": 3.897, "c": 7.628}, "sites": [["W", "2a", 0, 0, 0], ["Rh", "4d", 0, 0.5, 0.25], ["Pt", "2b", 0, 0, 0.5]], "relaxed_in": "r²SCAN", "starting_structure": "a calculated one from the Alexandria database"}, "ground_state": {"method": "r²SCAN", "program": "our DFT code", "energy_above_hull_meV_per_atom": 44, "magnetic_order": "none"}, "run_times": {"this_property": ["Our DFT code, r²SCAN single point with Bader charges (4 atoms, 3,456 k-points): 45 s on 4 vCPUs (Intel Xeon)."]}}